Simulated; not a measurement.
{"formula": "Na2SrCoV2O8", "space_group": "P2_1/c", "property": "orbital make-up of the electronic states", "method": {"name": "r²SCAN+U (U = 2.3 eV on Co and 1 eV on V), with Löwdin's projections of the states", "program": "our DFT code", "known_error": "In our tests on eleven compounds of Cr to Ni, VASP's U, which acts on other orbitals than our DFT code's, gave the d states 1 to 9 points more of the valence edge, in one made the lowest empty state another band's, and moved the d states' centre up by up to 0.4 eV and the anion's p down by up to 0.6 in the five where those were compared, while another choice of orbitals often changes a share by 10 to 60% of itself."}, "notes": ["Our DFT code projects the states on free atoms' orbitals, made orthogonal by Löwdin's method, and our own script averages over energy, so counts and shares are approximate.", "A shell's centre is the mean energy of the middle 80% of its filled states, over all its element's atoms, and its marks are the means around their 10% and 90% points. Its count includes its share of the bonds, so a formally empty shell has one too.", "What a shell has below the lowest energy that is counted, as in the 2s bands of N, O and F, is left out, so its count can be short.", "Energies are from the valence-band top, and states are counted down to −12 eV. A shell may have gaps between its marks, so its centre is a mean and needn't be a level. Weight in a distant band can pull a mark far out, and the centre too.", "The U lowers the filled states of the shell that it acts on and raises the empty ones, so these figures depend on its size.", "The shares of the highest filled and the lowest empty state are means over any states that are degenerate with them. Those within 0.3 eV can differ, since a flatter band nearby can outweigh that state.", "The rest of the states lies in shells that aren't named, such as most elements' outer s, or in no orbital, as between the atoms. Most metals' empty p shells aren't projected on, so their neighbours' counts and shares take in part of that weight.", "The empty d shell of Sr is projected on for the shares, and not for the counts.", "The d shell of Sr is wide enough to take in part of the neighbours' states, so its weight in the filled states can be too high.", "The remaining notes are on the crystal's structure and ground state.", "In our tests on oxides, the gap in r²SCAN with a U missed measured ones by 0.5 eV on average, and was about as often too wide as too narrow.", "r²SCAN+U can choose the wrong magnetic order, or give one to a crystal that really has none."], "caution": "The crystal's structure or ground state is in some doubt; see the notes after the results.", "structure": {"cell": {"a": 13.637, "b": 5.474, "c": 9.556, "beta": 89.85}, "sites": [["Na", "4e", 0.0835, 0.0228, 0.3164], ["Na", "4e", 0.4171, 0.5361, 0.149], ["Sr", "4e", 0.2491, 0.5611, 0.458], ["Co", "2a", 0, 0, 0], ["Co", "2b", 0.5, 0, 0], ["V", "4e", 0.1348, 0.0193, 0.6478], ["V", "4e", 0.365, 0.0387, 0.315], ["O", "4e", 0.0733, 0.0092, 0.8047], ["O", "4e", 0.0832, 0.6909, 0.037], ["O", "4e", 0.1201, 0.1878, 0.0832], ["O", "4e", 0.2463, 0.0332, 0.3634], ["O", "4e", 0.2519, 0.5599, 0.1816], ["O", "4e", 0.3823, 0.0037, 0.1367], ["O", "4e", 0.4154, 0.1879, 0.8638], ["O", "4e", 0.4252, 0.6871, 0.9054]], "relaxed_in": "r²SCAN+U (U = 2.3 eV on Co and 1 eV on V)", "starting_structure": "a measured one from the Crystallography Open Database"}, "values": {"filled_shells": {"Co 3d": {"electrons_per_atom": 7.1, "centre_eV": -2.42, "lower_mark_eV": -5.0, "upper_mark_eV": -0.1}, "V 3d": {"electrons_per_atom": 3.0, "centre_eV": -3.64, "lower_mark_eV": -4.7, "upper_mark_eV": -2.3}, "O 2p": {"electrons_per_atom": 5.0, "centre_eV": -2.66, "lower_mark_eV": -4.5, "upper_mark_eV": -1.1}}, "shares_within_0.3_eV_of_the_valence_band_top_percent": {"Co 3d": 67, "O 2p": 28, "V 3d": 3, "the rest": 1}, "shares_within_0.3_eV_of_the_conduction_band_bottom_percent": {"V 3d": 47, "Co 3d": 36, "O 2p": 12, "the rest": 4}, "shares_of_the_highest_filled_state_percent": {"Co 3d": 69, "O 2p": 28, "V 3d": 1, "the rest": 1}, "shares_of_the_lowest_empty_state_percent": {"V 3d": 46, "Co 3d": 41, "O 2p": 9, "Sr 4d": 1, "the rest": 3}, "other_spins_edge_below_the_valence_band_top_eV": 0.17, "other_spins_edge_above_the_conduction_band_bottom_eV": 0.36, "top_and_bottom_have_opposite_spins": false}, "ground_state": {"method": "r²SCAN+U", "program": "our DFT code", "energy_above_hull_meV_per_atom": 0, "magnetic_order": "ferromagnetic", "kind_of_order_is_decided_in_this_method": false}, "notes_on_the_results": {"notes": ["The remaining notes are on the crystal's structure and ground state.", "The magnetic order is undecided, since the lowest states are too close to rank with confidence.", "The electrons with a U may settle in several states, and this is the lowest that a search found in this cell."]}, "run_times": {"this_property": ["Our DFT code, r²SCAN+U single point with density of states, 2 runs (56 atoms, 45 k-points, 240-point k-mesh for the density of states, spin-polarised): 5.6 to 10 min each on 16 vCPUs.", "Of these, the runs added for the analysis of the shells (methods run: r²SCAN+U) used 89 vCPU-minutes.", "Of these, the runs added for the analysis of the band edges (methods run: r²SCAN+U) used 2.7 vCPU-hours.", "A calculation may also rest on runs that weren't added for it."]}}